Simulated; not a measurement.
{"formula": "Li2CuIBr2", "space_group": "Cmc2_1", "property": "spin–orbit splittings at the band edges", "method": {"name": "r²SCAN with spin–orbit coupling", "program": "dft", "known_error": "In our tests on 11 semiconductors with no atom heavier than tellurium, r²SCAN's split-off energies were typically 5% under the measured ones (in Carrier and Wei, arXiv:cond-mat/0403409), while its gaps are usually too narrow, and its spin splittings have had only one test against measurement (Sakano et al., arXiv:1205.3005)."}, "notes": ["The bands, and so the gap, were made self-consistent with spin–orbit coupling, with no atom moved.", "The remaining notes are on the crystal's structure and ground state.", "r²SCAN binds monovalent Cu in halides too weakly against divalent Cu and the metal, by 0.3 to 0.5 eV for each Cu atom in our tests against measurement. So it makes the real CuCl, CuBr and CuI unstable, and halides with less Cu too stable.", "r²SCAN+rVV10 puts Cu's and Ag's filled d levels too high, so such a compound's gap is typically 1 to 2 eV too narrow, and can close."], "structure": {"cell": {"a": 12.349, "b": 7.226, "c": 6.883}, "sites": [["Li", "8b", 0.1784, 0.1527, 0], ["Cu", "4a", 0, 0.3305, 0.4816], ["I", "4a", 0, 0.3341, 0.8549], ["Br", "8b", 0.1645, 0.1686, 0.364]], "relaxed_in": "r²SCAN+rVV10", "starting_structure": "a calculated one from the Alexandria database"}, "values": {"r²SCAN_gap_without_the_coupling_eV": 3.0, "r²SCAN_gap_with_the_coupling_eV": 2.95, "valence_top_at": "Γ", "conduction_bottom_at": "Γ", "valence_spin_splitting_meV": 0, "valence_spin_splitting_coefficient_α_eV_Å": "under 0.05", "conduction_spin_splitting_meV": 0, "conduction_spin_splitting_coefficient_α_eV_Å": "under 0.05"}, "ground_state": {"method": "r²SCAN+rVV10", "program": "dft", "energy_above_hull_meV_per_atom": 68, "magnetic_order": "none"}, "notes_on_the_results": {"notes": ["Without the coupling, the valence edge at Γ has three levels within 63 meV. With it, the second pair of levels there lies 22 meV lower than the first, and the third 147 meV lower. The closest fit to one threefold level has a split-off energy of 129 meV. That doesn't count as a value, since without the coupling another level lies 359 meV lower, and the coupling here may be strong enough to mingle the two.", "Without the coupling, the conduction edge isn't a threefold level that lies clear of the other bands, so it gets no split-off energy.", "Spins at the valence edge: the band's two branches lie within 1 meV of each other. Near Γ they have no splitting that is linear in k, or one with a coefficient under 0.05 eV Å. The fit gives about 0.006, which is too small to be resolved here.", "Spins at the conduction edge: the band's two branches lie within 1 meV of each other. Near Γ they have no splitting that is linear in k, or one with a coefficient under 0.05 eV Å. The fit gives about 0.048, which is too small to be resolved here."]}, "run_times": {"this_property": ["r²SCAN single point, 2 runs (12 atoms): 21 s (36 k-points) and 27 s (120 k-points) on 4 vCPUs (Intel Xeon).", "r²SCAN single point with band energies, 2 runs (12 atoms, 36 k-points): 17 s (bands at 10 k-points) and 36 s (bands at 55 k-points) on 4 vCPUs (Intel Xeon).", "r²SCAN+SOC single point with band energies (12 atoms, 36 k-points, with a search for the band edges over many further k-points): 18 s on 16 vCPUs (AMD EPYC).", "Together these used 12 vCPU-minutes."]}}